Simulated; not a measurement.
{"formula": "ScZr2ZnN", "space_group": "P4/mmm", "property": "electric field gradients and quadrupole couplings", "method": {"name": "r²SCAN", "program": "dft", "known_error": "In our tests on 74 crystals, 83 quadrupole couplings of various elements lay typically 10% from the measured ones, and within 25% four times in five, though small ones can be far off."}, "notes": ["The gradients are for atoms at rest. Vzz is the tensor's principal value of largest size. A coupling is the size of eQVzz/h, for the isotope's tabulated quadrupole moment Q (Stone, IAEA, INDC(NDS)-0833, 2021)."], "caution": "Some of these results are doubtful; see the notes after them.", "values": {"sites": {"Sc": {"Vzz_1e21_V_per_m2": -7.35, "asymmetry": 0.0, "Vzz_axis": "along c (towards a neighbouring N)", "isotope": "45Sc", "quadrupole_coupling_size_MHz": 39.1, "highest_NQR_line_MHz": 8.38}, "Zr": {"Vzz_1e21_V_per_m2": -16.8, "asymmetry": 0.31, "isotope": "91Zr", "quadrupole_coupling_size_MHz": 71.6, "highest_NQR_line_MHz": 21.1}, "Zn": {"Vzz_1e21_V_per_m2": -0.77, "asymmetry": 0.0, "isotope": "67Zn", "quadrupole_coupling_size_MHz": 2.27, "highest_NQR_line_MHz": 0.682}, "N": {"Vzz_1e21_V_per_m2": 0.58, "asymmetry": 0.0, "isotope": "14N", "quadrupole_coupling_size_MHz": 0.286, "highest_NQR_line_MHz": 0.215}}}, "structure": {"cell": {"a": 4.439, "c": 4.355}, "sites": [["Sc", "1a", 0, 0, 0], ["Zr", "2e", 0, 0.5, 0.5], ["Zn", "1c", 0.5, 0.5, 0], ["N", "1b", 0, 0, 0.5]], "relaxed_in": "r²SCAN", "starting_structure": "a calculated one from the Alexandria database"}, "ground_state": {"method": "r²SCAN", "program": "dft", "energy_above_hull_meV_per_atom": 63, "magnetic_order": "none"}, "notes_on_the_results": {"notes": ["At Zr, Zn and N, a coarser mesh of k-points may change the gradient by up to a quarter, or by 0.04 × 10²¹ V/m² where it is small."]}, "run_times": {"this_property": ["r²SCAN single point with electric field gradients, 2 runs (5 atoms): 15 s (2,000 k-points) and 26 s (4,394 k-points) on 4 vCPUs (AMD EPYC)."]}}